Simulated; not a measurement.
{"reaction": "GeCl(OiPr)3 → Ge(OiPr)3 + Cl", "what": "Loss of Cl from chlorotriisopropoxygermane as a radical, in the gas", "ligands": {"OiPr": "isopropoxo"}, "about": "Each species is calculated as one uncharged molecule in vacuum, in its lowest form found, whatever its form in a real solid, liquid or vapour. Molecules are chosen to fill series, and some have never been made.", "series": ["Loss of Cl from MCl(OiPr)3 as a radical, in the gas", "Loss of X from Ge(OiPr)3X as a radical, in the gas", "Loss of Cl from GeClZ3 as a radical, in the gas", "Loss of Cl from GeClₙ(OiPr)₄₋ₙ as a radical, in the gas"], "method": {"program": "The DFT code, in Gaussian basis sets, with all electrons and scalar relativity (X2C).", "structures": "Shapes, conformers and spins were searched with the learned potential OrbMol-v2. The lowest few of each spin were then relaxed in PBE0-D3(BJ), which also gave the harmonic vibrations. That used x2c-TZVPPall on C and H, and the energies' basis on other atoms.", "energies": "Single points on those structures, each with a search for lower electronic states, in x2c-TZVPPall (quadruple zeta from K on) with added diffuse functions, and with no counterpoise correction. Open shells are unrestricted, and so is a singlet where that lowers it. Each species has the spin that is lowest in ωB97M-V, which is the main method. ωB97M(2) is a double hybrid.", "thermal_terms": "An ideal gas at 1 bar, of rigid rotors with PBE0-D3(BJ)'s unscaled harmonic vibrations. The entropy of modes under about 100 cm⁻¹ is damped by Grimme's formula. Only one conformer counts, so entropies and free energies of floppy molecules are rough. All the methods share these terms, and the spin–orbit shift.", "charges_and_bond_orders": "Intrinsic charges and spin populations come from the DFT code's own form of intrinsic atomic orbitals, and bond orders are Wiberg–Mayer indices in similar orbitals.", "spin_orbit_coupling": "Only degenerate radicals' first-order lowering is counted, from their PBE0 orbitals, or for a free atom from the DFT code's built-in PBE atom."}, "check_against_measurements": "On 36 measured main-group bond enthalpies (nearly all to H, halogens or alkyls, and none of them to Ga or In), ωB97M-V is off by a mean of 10 kJ/mol (3.1%), and passes the marks that were set beforehand. Its changes between like molecules are 18% off, and 40 of the 40 clear ones have the right sign. The other methods' mean errors are PBE0-D3(BJ) 4.7% on 39, r²SCAN-D4 5.4% on 39, ωB97M(2) 3.3%, CCSD(T) 3.3% on 38. Cases that the two ωB97M functionals were probably fitted to don't count for those.", "check_of_the_search": "Of 139 random reactions that were searched again, with 2.5 times the effort and other random starts, 0 of 263 species and 2 of 32 saddles came out over 4 kJ/mol lower. The largest fall in a barrier was 41 kJ/mol (13%). The reaction enthalpies moved by a mean of 0.1 kJ/mol (0.04%). That leaves out 1 whose repeat hadn't ended.", "products_less_reactants": {"enthalpy_at_298_K_kJ_per_mol": {"ωB97M-V": 410.9, "PBE0-D3(BJ)": 406.6, "r²SCAN-D4": 400.7, "ωB97M(2)": 414.9}, "agreement": "The 4 values agree on its sign. They span 14 kJ/mol, or 3% of ωB97M-V's.", "its_parts_kJ_per_mol": {"ωB97M-V electronic energy": 419.4, "spin–orbit shift": -3.7, "PBE0-D3(BJ) zero-point energy": -7.5, "heating to 298 K": 2.7}, "PBE0-D3(BJ)_entropy_at_298_K_J_per_mol_K": 152, "ωB97M-V_Gibbs_energy_at_1_bar_kJ_per_mol": {"298 K": 366, "500 K": 335, "700 K": 304}, "D3(BJ)_dispersion's_part_of_PBE0's_value_kJ_per_mol": 7.6}, "the_broken_bond_in_PBE0-D3(BJ)": {"ligand": "Cl", "distances_Å": {"Ge–Cl": 2.155}, "bond_order": 0.81, "relaxed_force_constant_N_per_m": 228, "ligand's_intrinsic_charge_e": -0.35, "ligand's_Bader_charge_e": -0.58, "electronic_energy_to_part_the_unrelaxed_fragments_kJ_per_mol": 424, "their_relaxation_afterwards_kJ_per_mol": {"the rest": -10, "the ligand": 0}}, "ceilings_on_the_rate": {"method": "A rough ceiling, as no path was searched: the equilibrium constant, times the rate at which the two products would rejoin if every collision of hard spheres 5 Å across did so, and at most kT/h. A barrier to rejoining, a change of spin or the need to line up makes the real rate lower, perhaps by powers of ten. It's the forward rate alone, in the high-pressure limit, so a small molecule at a reactor's pressure can be far slower, and a surface far faster. The rates aren't checked against measurements, and an error of 10 kJ/mol changes one 8-fold at 300 °C. The methods share their entropies, whose error can be tenfold too, and isn't in the spread.", "200 °C": {"log10_of_the_rate_per_s": {"ωB97M-V": -27.6, "PBE0-D3(BJ)": -27.1, "r²SCAN-D4": -26.4, "ωB97M(2)": -28.0}, "spread_across_methods_in_powers_of_ten": 1.6, "in_ωB97M-V": {"set_by": "the products' parting", "ΔH_kJ_per_mol": 411, "log10_of_the_prefactor_of_exp(−ΔH/RT)_per_s": 17.8}}, "300 °C": {"log10_of_the_rate_per_s": {"ωB97M-V": -19.7, "PBE0-D3(BJ)": -19.3, "r²SCAN-D4": -18.7, "ωB97M(2)": -20.0}, "spread_across_methods_in_powers_of_ten": 1.3, "in_ωB97M-V": {"set_by": "the products' parting", "ΔH_kJ_per_mol": 411, "log10_of_the_prefactor_of_exp(−ΔH/RT)_per_s": 17.8}}, "400 °C": {"log10_of_the_rate_per_s": {"ωB97M-V": -14.1, "PBE0-D3(BJ)": -13.8, "r²SCAN-D4": -13.3, "ωB97M(2)": -14.4}, "spread_across_methods_in_powers_of_ten": 1.1, "in_ωB97M-V": {"set_by": "the products' parting", "ΔH_kJ_per_mol": 411, "log10_of_the_prefactor_of_exp(−ΔH/RT)_per_s": 17.8}}}, "species": [{"species": "GeCl(OiPr)3", "name": "chlorotriisopropoxygermane", "formula": "C9H21ClGeO3", "spin": "singlet", "starts_relaxed": {"by the learned potential": 48, "by DFT, until clearly higher": 2}, "in_PBE0-D3(BJ)": {"bonds_to_the_centre": [{"ligand": "Cl", "count": 1, "distances_Å": {"Ge–Cl": 2.155}, "bond_order": 0.81, "relaxed_force_constant_N_per_m": 228, "ligand's_intrinsic_charge_e": -0.35}, {"ligand": "OiPr", "count": 3, "distances_Å": {"Ge–O": 1.739}, "bond_order": 0.81, "relaxed_force_constant_N_per_m": 425, "ligand's_intrinsic_charge_e": -0.39}], "angles_degrees": {"Cl–Ge–O": [109], "O–Ge–O": [110]}, "centre's_charge_e": {"intrinsic": 1.5, "Bader": 2.38}, "dipole_moment_D": 0.14, "highest_filled_level_eV": -8.21, "orbital_gap_eV": 7.68, "zero_point_energy_kJ_per_mol": 780.6, "entropy_at_298_K_J_per_mol_K": 598, "strongest_harmonic_infrared_bands_[cm⁻¹,km/mol]": [[880, 102], [1007, 532], [1141, 318], [3051, 98], [3137, 146]], "atoms_Å": "Ge 0.000 0.000 0.000; Cl 1.607 1.435 0.043; C -1.157 -0.106 3.253; C -1.137 1.065 2.293; C -2.236 2.065 2.571; O -1.326 0.607 0.949; H -1.012 0.241 4.278; H -0.369 -0.821 3.014; H -2.118 -0.622 3.194; H -0.168 1.576 2.363; H -3.212 1.583 2.479; H -2.142 2.464 3.583; H -2.191 2.894 1.865; C -0.562 0.675 -3.839; C -0.998 0.894 -2.409; C -2.501 0.999 -2.262; O -0.515 -0.221 -1.647; H -0.902 1.497 -4.473; H 0.524 0.612 -3.905; H -0.987 -0.255 -4.221; H -0.532 1.816 -2.036; H -2.976 0.086 -2.628; H -2.883 1.844 -2.839; H -2.778 1.138 -1.216; C 1.263 -3.079 -1.047; C 1.709 -2.171 0.080; C 2.388 -2.922 1.202; O 0.573 -1.507 0.651; H 0.759 -2.509 -1.829; H 0.569 -3.832 -0.667; H 2.122 -3.589 -1.487; H 2.404 -1.419 -0.313; H 1.701 -3.654 1.631; H 3.268 -3.450 0.830; H 2.700 -2.237 1.990"}}, {"species": "Ge(OiPr)3", "name": "triisopropoxogermanium", "formula": "C9H21GeO3", "spin": "doublet", "⟨S²⟩_in_ωB97M-V": 0.754, "starts_relaxed": {"by the learned potential": 48, "by DFT, until clearly higher": 2}, "in_PBE0-D3(BJ)": {"bonds_to_the_centre": [{"ligand": "OiPr", "count": 2, "distances_Å": {"Ge–O": 1.776}, "bond_order": 0.84, "relaxed_force_constant_N_per_m": 340, "ligand's_intrinsic_charge_e": -0.38}, {"ligand": "OiPr", "count": 1, "distances_Å": {"Ge–O": 1.788}, "bond_order": 0.83, "relaxed_force_constant_N_per_m": 315, "ligand's_intrinsic_charge_e": -0.38}], "angles_degrees": {"O–Ge–O": [104, 106, 110]}, "centre's_charge_e": {"intrinsic": 1.17, "Bader": 1.79}, "centre's_intrinsic_spin_population": 0.61, "dipole_moment_D": 1.05, "highest_filled_level_eV": -6.24, "orbital_gap_eV": 3.21, "zero_point_energy_kJ_per_mol": 773.1, "entropy_at_298_K_J_per_mol_K": 584, "strongest_harmonic_infrared_bands_[cm⁻¹,km/mol]": [[863, 102], [983, 149], [995, 200], [1143, 312], [3131, 129]], "atoms_Å": "Ge 0.000 0.000 0.000; C -2.980 0.307 1.461; C -1.747 1.066 1.910; C -1.764 1.358 3.395; O -0.562 0.316 1.655; H -3.036 -0.658 1.970; H -3.884 0.874 1.688; H -2.958 0.131 0.383; H -1.692 2.010 1.355; H -1.815 0.427 3.962; H -0.860 1.891 3.690; H -2.629 1.972 3.653; C 0.073 3.325 -2.233; C 0.164 1.819 -2.121; C -0.463 1.115 -3.307; O -0.501 1.452 -0.917; H 0.579 3.674 -3.135; H 0.537 3.801 -1.368; H -0.973 3.636 -2.279; H 1.222 1.534 -2.051; H 0.030 1.406 -4.237; H -0.379 0.031 -3.204; H -1.522 1.371 -3.379; C 2.468 2.009 1.106; C 2.491 0.495 1.179; C 3.896 -0.062 1.116; O 1.773 -0.070 0.078; H 1.444 2.385 1.151; H 3.025 2.443 1.938; H 2.921 2.349 0.172; H 2.019 0.179 2.116; H 4.494 0.312 1.950; H 3.878 -1.151 1.163; H 4.379 0.234 0.183"}}, {"species": "Cl", "name": "chlorine atom", "formula": "Cl", "smiles": "[Cl]", "spin": "doublet", "⟨S²⟩_in_ωB97M-V": 0.752}], "run_times": ["search over shapes, conformers and spins, with the learned potential OrbMol-v2, 2 runs (34 to 35 atoms): 381 to 536 s each on 4 vCPUs (AMD EPYC).", "PBE0-D3(BJ) relaxations and vibrations, in the DFT code, 2 runs (34 to 35 atoms): 510 to 622 s each on 16 vCPUs (AMD EPYC).", "single points in four functionals, with PBE0's charges and bond orders, in the DFT code, 2 runs (34 to 35 atoms): 179 to 215 s each on 16 vCPUs (AMD EPYC).", "PBE0-D3(BJ) relaxations and vibrations, in the DFT code (1 atoms): 5 s on 4 vCPUs (Intel Xeon).", "single points in four functionals, with PBE0's charges and bond orders, in the DFT code (1 atoms): 7 s on 4 vCPUs (Intel Xeon).", "PBE0-D3(BJ) single points of the two unrelaxed fragments, in the DFT code (34 atoms): 27 s on 8 vCPUs (Intel Xeon)."]}